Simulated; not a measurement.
{"formula": "Pd4Cu5Sb", "space_group": "P-1", "property": "Mössbauer parameters", "of": {"nucleus": "121Sb"}, "method": {"name": "r²SCAN", "program": "dft", "known_error": "In our tests its isomer shifts missed 16 measured ones by 0.5 mm/s on average, and its quadrupole couplings missed 83 measured ones of various elements, three of them Sb's, by 10% in the median."}, "notes": ["The parameters are for atoms at rest. Velocities are for the γ ray of 37.13 keV. The coupling is eQVzz, for the ground level's tabulated quadrupole moment Q of −543 mb (Stone, IAEA, INDC(NDS)-0833, 2021).", "The isomer shift is against InSb, from the density at the nucleus by a straight line that is fitted to the measured shifts of 16 sites. In our tests that line put InSb itself at +0.47 mm/s, and not at zero. How well it ranks similar crystals hasn't been tested.", "Spin–orbit coupling is left out, which can move the gradients at and beside Sb. In our tests it moved some heavy elements' by next to nothing, and Bi's in Bi₂Se₃ by over half."], "values": {"sites": {"Sb": {"isomer_shift_mm_per_s": 1.64, "quadrupole_coupling_mm_per_s": -4.23, "Vzz_1e21_V_per_m2": 9.64, "asymmetry": 0.73, "Vzz_axis": "at 89° to its shortest bond (to Pd)"}}}, "structure": {"cell": {"a": 4.55, "b": 5.397, "c": 6.134, "alpha": 76.42, "beta": 74.17, "gamma": 76.66}, "sites": [["Pd", "2i", 0.1911, 0.8032, 0.6072], ["Pd", "2i", 0.3855, 0.6112, 0.2021], ["Cu", "1a", 0, 0, 0], ["Cu", "2i", 0.2127, 0.2897, 0.5907], ["Cu", "2i", 0.4149, 0.085, 0.204], ["Sb", "1c", 0, 0.5, 0]], "relaxed_in": "r²SCAN", "starting_structure": "a calculated one from the Alexandria database"}, "ground_state": {"method": "r²SCAN", "program": "dft", "energy_above_hull_meV_per_atom": 44, "magnetic_order": "none"}, "notes_on_the_results": {"notes": ["By Löwdin's projections, Sb's valence shell holds 1.59 s and 3.47 p electrons, of which the p orbital along the axis of Vzz holds 1.14 electrons, and the two across it 1.16 each on average. These counts move charge from anions to cations, so they compare only between sites with like neighbours, and to about 0.03 electron. In our tests an imbalance of under 0.2 electron followed the gradient poorly. In a few test crystals an s electron was worth about −19 mm/s of shift, and a p electron +1."]}, "run_times": {"this_property": ["r²SCAN single point with electric field gradients, 2 runs (10 atoms): 59 s (1,350 k-points) and 3.2 min (2,926 k-points) on 16 vCPUs.", "r²SCAN single point (10 atoms, 616 k-points): 40 s on 16 vCPUs (AMD EPYC).", "Together these used 77 vCPU-minutes."]}}